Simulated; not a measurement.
{"formula": "HoMoB4", "space_group": "Pbam", "property": "lattice thermal conductivity", "of": {"temperature_K": 600}, "method": {"name": "the phonons' Boltzmann equation with three-phonon, four-phonon and isotope scattering, and wave-like tunnelling between branches, on forces from r²SCAN", "program": "Our DFT code, phono3py 4.13 and FourPhonon 1.3, with our own scripts for the force constants", "known_error": "In our test of r²SCAN near 300 K on 44 crystals that are bonded in three dimensions, it lay typically 13% above single crystals' measured values and 50% above polycrystals', and one in ten was off by a factor of 2."}, "notes": ["The conductivity is a mean over directions, for the perfect lattice as it is at 0 K, whether or not that survives to this temperature.", "The force constants were fitted to the forces in 58 randomly displaced supercells, with Born charges found by perturbation theory in our DFT code with r²SCAN.", "The strongest bonds set the cubic forces' share, which says little of a loosely held atom.", "The carriers' medians are weighted by the heat that each mode carries, and that of the free path needn't be the product of the other two. These medians follow whichever modes still carry the heat, so more scattering can raise them.", "Branches are counted from the lowest at each wavevector.", "The phonons' mesh has 273 wavevectors, and a listed mode's share of the heat is that of all its equivalent wavevectors together. The modes nearest Γ also stand for the longer waves that the mesh misses, so their shares, and those of the lowest frequencies, depend on the mesh.", "Tunnelling between branches is in the conductivity, and is left out of the shares of the heat and of the medians.", "The crystal is taken as perfectly ordered, and any mixing of its elements on one kind of site, as in a solid solution, would usually lower the conductivity, and greatly if their masses differ widely.", "The 4f levels of Ho, which scatter phonons and hold heat in a real crystal, are left out.", "Wavevectors q are in the reciprocal axes of the conventional cell.", "Our tests of these vibrations against measurement had no crystal with a partly filled 4f shell in the core.", "The remaining notes are on the crystal's structure and ground state.", "Ho is calculated as trivalent, with its 4f electrons held in the core, so their moment and levels are left out. Its PAW file is pslibrary's, regenerated with an added f projector that was set by agreement with VASP.", "In an intermetallic compound, boride, carbide or silicide of a transition metal, the gap in r²SCAN can be too wide as well as too narrow."], "values": {"conductivity_W_per_m_K": 13, "conductivity_by_axis_W_per_m_K": {"a": 12, "b": 11, "c": 15}, "isotopically_pure_conductivity_W_per_m_K": 13, "conductivity_in_100_nm_grains_W_per_m_K": 6.5, "conductivity_by_axis_within_one_100_nm_grain_W_per_m_K": {"a": 6.7, "b": 5.9, "c": 7.0}, "frequency_below_which_heat_is_carried_in_100_nm_grains_cm-1": {"50%": 103, "90%": 438}, "percent_of_heat_by_the_lowest_three_branches_in_100_nm_grains": 55, "lattice_thermal_diffusivity_mm2_per_s": 3.6, "isochoric_heat_capacity_MJ_per_m3_K": 3.49, "heat_carriers": {"median_free_path_nm": 89, "median_speed_km_per_s": 4.3, "median_lifetime_ps": 20, "percent_of_heat_capacity_that_carries_half_the_heat": 0.38}, "frequency_below_which_heat_is_carried_cm-1": {"50%": 77, "90%": 205}, "percent_of_heat_by_frequency_cm-1": {"0 to 50": 15, "50 to 100": 53, "100 to 150": 19, "150 to 200": 2, "200 to 250": 3, "250 to 300": 0, "300 to 350": 0, "350 to 400": 1, "400 to 450": 2, "over 450": 4}, "percent_of_heat_by_branch": {"1": 24, "2": 21, "3": 28, "4": 3, "5": 5, "6": 1, "7 to 72": 17}, "modes_that_carry_the_most_heat": [{"branch": 3, "at": "q = (0, 0, 1/13)", "equivalent_wavevectors": 2, "frequency_cm-1": 51, "speed_km_per_s": 6.9, "lifetime_ps": 140, "percent_of_heat": 9.5}, {"branch": 2, "at": "q = (1/7, 0, 0)", "equivalent_wavevectors": 2, "frequency_cm-1": 40, "speed_km_per_s": 4.9, "lifetime_ps": 100, "percent_of_heat": 4.2}, {"branch": 1, "at": "q = (1/7, 0, 1/13)", "equivalent_wavevectors": 4, "frequency_cm-1": 50, "speed_km_per_s": 4.4, "lifetime_ps": 60, "percent_of_heat": 3.4}, {"branch": 3, "at": "q = (1/7, 0, 0)", "equivalent_wavevectors": 2, "frequency_cm-1": 60, "speed_km_per_s": 7.0, "lifetime_ps": 39, "percent_of_heat": 3.3}, {"branch": 3, "at": "q = (0, 1/3, 0)", "equivalent_wavevectors": 2, "frequency_cm-1": 71, "speed_km_per_s": 6.6, "lifetime_ps": 30, "percent_of_heat": 3.0}, {"branch": 1, "at": "q = (0, 1/3, 1/13)", "equivalent_wavevectors": 4, "frequency_cm-1": 55, "speed_km_per_s": 4.3, "lifetime_ps": 46, "percent_of_heat": 2.9}, {"branch": 1, "at": "q = (1/7, 1/3, 1/13)", "equivalent_wavevectors": 8, "frequency_cm-1": 66, "speed_km_per_s": 4.1, "lifetime_ps": 26, "percent_of_heat": 2.5}, {"branch": 2, "at": "q = (0, 1/3, 0)", "equivalent_wavevectors": 2, "frequency_cm-1": 48, "speed_km_per_s": 4.7, "lifetime_ps": 47, "percent_of_heat": 2.4}], "heat_capacity_weighted_anharmonic_linewidth_percent_of_frequency": 1.0, "cubic_forces_at_classical_thermal_displacements_percent_of_harmonic": 16, "four_phonon_percent_of_heat_carrying_phonons_scattering": 3, "tunnelling_percent_of_conductivity": 3}, "structure": {"cell": {"a": 6.003, "b": 11.597, "c": 3.609}, "sites": [["Ho", "4g", 0.1274, 0.1494, 0], ["Mo", "4g", 0.129, 0.4168, 0], ["B", "4h", 0.0238, 0.6937, 0.5], ["B", "4h", 0.1142, 0.5476, 0.5], ["B", "4h", 0.1333, 0.9682, 0.5], ["B", "4h", 0.2132, 0.8139, 0.5]], "relaxed_in": "r²SCAN", "starting_structure": "a calculated one from the Materials Project"}, "ground_state": {"method": "r²SCAN", "program": "our DFT code", "energy_above_hull_meV_per_atom": 0, "magnetic_order_without_4f_moments": "none"}, "notes_on_the_results": {"notes": ["The conductivity would be 4% higher without four-phonon scattering, and 1% lower in the relaxation-time approximation.", "Our own correction for the longest sound waves, which phono3py's mesh samples poorly, gives 18% of the conductivity.", "The grains' walls are taken to scatter every phonon. The conductivity in grains includes 0.43 W/(m K) of tunnelling, which was calculated again with the walls' scattering added to the modes' widths. The values by axis within one grain include tunnelling.", "Tunnelling isn't calculated again for the mean values without four-phonon scattering and with one isotope of each element, but is held at 0.43 W/(m K).", "By the fitted force constants, the lowest optical mode at Γ is 107 cm⁻¹, moving the atoms mostly along a, with 76% of its kinetic energy on Ho and 20% on Mo; and the lowest mode of the waves that double the cell, at q = (0, 1/2, 0), is 69 cm⁻¹, moving the atoms mostly along c, with 63% of its kinetic energy on Ho, 26% on Mo and 11% on B. A mode can be low because its atoms are heavy, so these shares needn't show which atom is held most loosely.", "A separate calculation of its harmonic spectrum, by frozen waves, found no imaginary mode at its own wavevectors."]}, "run_times": {"this_property": ["Drawing of randomly displaced supercells: 3 s on 4 vCPUs (Intel Xeon).", "Our DFT code, r²SCAN single point, 62 runs: from 20 s (72 atoms, 36 k-points) to 91 s (120 atoms, 36 k-points) on 16 vCPUs, summing to 40 min.", "Our DFT code, r²SCAN DFPT permittivity and Born charges with their ground state (24 atoms, 162 k-points, 320-point k-mesh for the field's response in a reduced basis): 6.8 min on 16 vCPUs (AMD EPYC).", "Our DFT code, r²SCAN DFPT permittivity and Born charges with their ground state (24 atoms, 616 k-points, 9,504-point k-mesh for the field's response in a reduced basis): 21 min on 32 vCPUs (Intel Xeon).", "phono3py and FourPhonon, phonon Boltzmann transport with three-phonon scattering and randomly sampled four-phonon processes, after a fit of force constants to given forces (24 atoms, 273 three-phonon q-points): 4.2 min on 16 vCPUs (AMD EPYC).", "Together these used 25 vCPU-hours."]}}